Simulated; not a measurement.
{"formula": "Y12ScIn3", "space_group": "P4/mmm", "property": "Bader charges", "method": {"name": "r²SCAN, with Bader's analysis of the density", "program": "our DFT code", "known_error": "In our tests on over 100 crystals, our DFT code's and VASP's mean charges of an element differed by 0.01 e in the median, and by about 0.3 e at most, in perchlorates, where our DFT code's match a calculation with all the electrons."}, "notes": ["Sites are numbered by element in the order of the structure's list, and are given only where an element's atoms differ by 0.05 e or more.", "A Bader charge is not an oxidation state: in a salt it's usually smaller, and in an alloy it also counts how the atoms share the space.", "Our own script averages the atoms' charges, and gives any maximum of the density on a bond between two like atoms of a non-metal or metalloid to those atoms.", "Electrons between the atoms, as in an electride, count as an atom's unless the density has a maximum there."], "caution": "Some of these results are doubtful; see the notes after them.", "structure": {"cell": {"a": 4.882, "c": 19.891}, "sites": [["Y", "1a", 0, 0, 0], ["Y", "1b", 0, 0, 0.5], ["Y", "2g", 0, 0, 0.2554], ["Y", "4i", 0, 0.5, 0.1307], ["Y", "4i", 0, 0.5, 0.3775], ["Sc", "1c", 0.5, 0.5, 0], ["In", "1d", 0.5, 0.5, 0.5], ["In", "2h", 0.5, 0.5, 0.2551]], "relaxed_in": "r²SCAN", "starting_structure": "a calculated one from the Alexandria database"}, "values": {"mean_charges_e": {"Y": 0.66, "Sc": null, "In": -2.29}, "charges_of_unlike_sites_e": {"Y1": 0.59, "Y2": 0.76, "Y3": 0.57, "Y4": 0.58, "Y5": 0.78}, "mean_basin_volumes_Å3": {"Y": 25.2, "Sc": 31.4, "In": 44.5}, "electrons_outside_the_atoms_per_formula_unit": null}, "ground_state": {"method": "r²SCAN", "program": "our DFT code", "energy_above_hull_meV_per_atom": 54, "magnetic_order": "ferromagnetic"}, "notes_on_the_results": {"notes": ["The density has maxima away from the nuclei, whose 0.69 electrons per formula unit belong to no atom.", "Some are so faint that a small change of the density could remove them. Sc has −0.36 e with them and about −0.59 without, so its charge is not settled.", "The remaining notes are on the crystal's structure and ground state.", "DFT often gives a metal weak moments that the real one lacks, so this one's may not be real."]}, "run_times": {"this_property": ["Our DFT code, r²SCAN single point with Bader charges (16 atoms, 512 k-points, spin-polarised): 2.1 min on 16 vCPUs (AMD EPYC)."]}}